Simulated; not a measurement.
{"formula": "K4Sm3NpS8", "space_group": "R-3m", "property": "relaxed structure and formation energy", "method": {"name": "r²SCAN+rVV10", "program": "our DFT code", "known_error": "On compounds of Pa to Cm in our tests, with or without rVV10, it missed over 50 measured formation enthalpies by 0.07 to 0.08 eV per atom and 147 volumes by 2.2% on average."}, "notes": ["A learned potential took the relaxation's first steps, and DFT finished it. No distortion of lower symmetry was looked for, except any that an order of spins or orbitals brings, so the crystal may be unstable against one.", "The values with spin–orbit coupling rest on a further run, with no atom moved and the spins started along c. All the others leave it out. With Pa to Cm we haven't tested the coupling's effect on the formation energy against measurement, and it can differ much between functionals and between programs.", "The hull is built from a list of measured and predicted phases of these elements, in the same method. Most of those were relaxed by a learned potential and then loosely by DFT, which in a few left the potential's cell as it was.", "A label such as K1 counts that element's sites, in the structure's order.", "The formation energy is relative to bcc K, rhombohedral Sm, α-Np and orthorhombic S₈.", "Our list of phases has no other structure of this formula, so none was compared.", "Sm is calculated as trivalent, with its 4f electrons held in the core, so their moment and levels are left out. Its PAW file is pslibrary's, regenerated with an added f projector that was set by agreement with VASP.", "Holding 4f in the core leaves false steps in formation energy from one lanthanide to the next. The energy above the hull mostly cancels these steps. A frozen 4f shell overstates the lanthanides' contraction. In our r²SCAN tests against measured cells, insulators' volumes were typically 2% too large with Pr or Nd and 1 to 2% too small with Dy to Tm, against 0.5% too large with Y, La or Lu. Sm's empty 4f level may really lie below the conduction band, and narrow the gap.", "A partly filled 5f shell has several states in r²SCAN, and a calculation can end in one that is up to 0.1 eV per atom above the lowest, with another gap and another ranking of the magnetic orders.", "The moments on neptunium are the spins alone, without the orbital moment, which opposes the spin and is usually as large or larger. The real moments on neptunium, and their order, may be quite different, or they may vanish.", "Neptunium has no stable isotope, so this crystal is radioactive.", "In our tests on compounds of Th, Pa and U, spin–orbit coupling's change in the formation energy was up to 0.08 eV per atom more positive in VASP than in our DFT code.", "With spin–orbit coupling a gap in r²SCAN+rVV10 is usually too narrow, so it needn't be nearer the real one than the gap without.", "Its values with spin–orbit coupling are our DFT code's without it, plus the changes that VASP finds in r²SCAN, since our DFT code can't add it with our PAW files that hold 4f electrons in the core.", "r²SCAN+rVV10 can choose the wrong magnetic order, or give one to a crystal that really has none."], "caution": "Some of these results are doubtful; see the notes after them.", "values": {"formation_energy_eV_per_atom": -2.118, "energy_above_hull_meV_per_atom": 0, "band_gap_eV": 0.9, "density_g_per_cm3": 4.28, "volume_Å3_per_atom": 26.72, "magnetic_order_without_4f_moments": "ferromagnetic", "kind_of_order_is_decided_in_this_method": false, "net_moment_without_4f_moments_μB_per_formula_unit": 4.0, "formation_energy_with_spin_orbit_eV_per_atom": -2.095, "band_gap_with_spin_orbit_eV": 0.73, "dimensions_of_bonding": 3, "is_polar": false, "nearest_neighbours_Å": {"Sm–S": 2.81, "Np–S": 2.83, "K–S": 3.18}, "neighbours": {"K1": "6 S at 3.18 Å [KS₆ octahedron, angles 80 to 100°]", "K2": "6 S at 3.19 Å [KS₆ octahedron, angles 81 to 99°]", "Sm": "6 S (4 at 2.81 and 2 at 2.82 Å) [SmS₆ octahedron, angles 86 to 94°]", "Np": "6 S at 2.83 Å [NpS₆ octahedron, angles 86 to 94°]", "S1": "3 Sm at 2.82 Å and 3 K at 3.19 Å", "S2": "2 Sm at 2.81 Å, 1 Np at 2.83 Å and 3 K (1 at 3.18 and 2 at 3.19 Å)"}, "lowest_mixture_of_other_formulas": [{"formula": "KSmS2", "space_group": "R-3m", "share_of_atoms": 0.75, "formation_energy_eV_per_atom": -2.176, "structure_is_from": "the Materials Project"}, {"formula": "KNpS2", "space_group": "R-3m", "share_of_atoms": 0.25, "formation_energy_eV_per_atom": -1.941, "structure_is_from": "Alexandria"}], "energy_above_that_mixture_meV_per_atom": -1}, "structure": {"cell": {"a": 8.241, "c": 21.808}, "sites": [["K", "3a", 0, 0, 0], ["K", "9e", 0.5, 0, 0], ["Sm", "9d", 0.5, 0, 0.5], ["Np", "3b", 0, 0, 0.5], ["S", "6c", 0, 0, 0.2362], ["S", "18h", 0.1673, 0.8327, 0.5693]], "relaxed_in": "r²SCAN+rVV10", "before_relaxation": {"source": "a calculated one from the Alexandria database", "space_group": "R-3m", "cell": {"a": 8.28, "c": 22.13}, "sites": [["K", "3a", 0, 0, 0], ["K", "9e", 0.5, 0, 0], ["Sm", "9d", 0.5, 0, 0.5], ["Np", "3b", 0, 0, 0.5], ["S", "6c", 0, 0, 0.2354], ["S", "18h", 0.1657, 0.8343, 0.568]]}}, "notes_on_the_results": {"notes": ["Through its 6 S, Sm shares edges with 4 Sm and 2 Np. Through its 6 S, Np shares edges with 6 Sm. That count leaves out K.", "The magnetic order is undecided, since the lowest states are too close to rank with confidence.", "The gap depends on the order: in r²SCAN+rVV10 and on the same k-points, another state, with opposed spins and no net moment, has a gap that is 0.08 eV wider.", "Whether the band gap is direct is left open, since the calculated cell is nearly 4 copies of a smaller one, whose bands it folds together. r²SCAN puts the filled 5f levels of neptunium too high and the empty ones too low, so the real gap may be much wider than r²SCAN's.", "In VASP's r²SCAN, the gap with spin–orbit coupling is 0.70 eV, against 0.87 eV without it. Its band edges weren't searched for again with spin–orbit coupling, so its gap with that may be too wide."]}, "run_times": {"relaxation_and_ground_state": ["The learned potential PET-OMat, first guess at the structure, which DFT may not use (16 atoms): 9 s on 4 vCPUs (AMD EPYC).", "Our DFT code, r²SCAN+rVV10 single point (16 atoms, 3×3×3 k-mesh, spin-polarised): 31 s on 4 vCPUs (AMD EPYC).", "Our DFT code, r²SCAN+rVV10 single point, 8 runs (spin-polarised): from 22 s (16 atoms, 128 k-points) to 7.2 min (64 atoms, 16 k-points, light settings) on 16 vCPUs, summing to 12 min.", "Our DFT code, r²SCAN+rVV10 relaxation (16 atoms, 4×4×4 k-mesh, spin-polarised, 6 steps): 2.3 min on 16 vCPUs (Intel Xeon).", "Our DFT code, r²SCAN+rVV10 single point with band energies, 2 runs (16 atoms, 98 k-points, spin-polarised): 23 s (bands at 3 k-points) and 48 s (bands at 50 k-points) on 16 vCPUs."]}}